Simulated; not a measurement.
{"title": "Electromigration barriers: the Si adatom on PdSi(100)", "crystal": {"formula": "PdSi", "structure": "MnP type", "space group": "Pnma (62)", "r²SCAN conventional cell's edges in Å, and its angles": [5.583, 3.45, 6.13, 90.0, 90.0, 90.0]}, "face": "An ideal cut, bare and relaxed, with no search for a reconstruction or segregation. It has Si outermost. Of this plane's 3 ideal cuts it's the lowest in r²SCAN, at the exact composition. Those cuts are all between whole layers. A face with only part of its top layer wasn't among them, and can be lower.", "method": "Plane-wave PAW DFT, in a periodic slab of 90 atoms, 9.3 Å thick, with its lowest layers held, about 15 Å of vacuum and a dipole correction, at the perfect crystal's lattice at 0 K, with no spin–orbit coupling or zero-point energy. The learned potential PET-MAD proposed the starting structures, and gives none of the values. Structures and vibrations are r²SCAN's, without spin, with 0.25 eV of Gaussian smearing and k-points about 0.26 Å⁻¹ apart. Energies are single points on an interpolated mesh that is twice as fine, extrapolated from 0.15 eV of smearing to none, each with a search for lower electronic and magnetic states at 0.26 Å⁻¹. PBEsol and RPBE take those structures, scaled to their own volumes of the crystal. The smooth cutoff's middle is 390 eV in r²SCAN and 360 eV in the others. The vibrations of form 2, form 3, form 5, the saddle of hop 1, the saddle of hop 2, the saddle of hop 3, the saddle of hop 6, the saddle of hop 7, the saddle of hop 10 and the saddle of hop 14 were run separately, in 46 minutes on an H100, and aren't among its listed runs.", "lab_check": "This method missed its lab check. The main method differed from 11 measured barriers of a metal's own adatom, on faces of Al, Cu, Ir, Rh and W, by 22% on average (9 too high), and gave no value for 1 more. Our limit for passing is 20%. Vacancies, formation energies and compounds' faces are unchecked.", "our_tests": "In r²SCAN, on pure metals, larger slabs moved 47 defects' easiest barriers on average by 5% of their mean size (0.29 eV at most, and 8 by over 10%), their formation energies by 10% (0.22 eV, and 22), and 39 activation energies by 4% (0.28 eV, and 7). Denser k-points moved barriers and activation energies by under 1% on average, and δD's prefactor by up to twofold. Compounds' faces weren't tested so. A search can miss a lower form or route. ", "about": "As this defect travels it carries 1 Si atom with it. A migration barrier is the highest saddle of the lowest route found on which the defect advances without end, over the lowest form that has the same atoms, which needn't lie on that route. How much it carries depends on its number too, so the activation energy adds its formation energy, with atoms taken from or given to the bulk. That is an effective energy at 300 °C, with the chemical potentials that the bulk's single defects set at the exact composition. δD is its number per area in equilibrium, with its vibrations' entropy, times its diffusion coefficient and an atom's volume, on a terrace with no steps or thermal expansion. Neither δD nor the activation energy is given where it forms for under 0.15 eV in this slab, since a face with so cheap a defect wouldn't stay as it was cut. Rates are from classical harmonic transition-state theory, with the forms in equilibrium with each other, and are poor for barriers under about 0.15 eV. All methods use r²SCAN's vibrations of all the free atoms, in which any mode under 0.3 THz counts as that, but for a saddle's unstable one. Diffusion is that of a walk on the listed hops. A hop with no prefactor of its own takes that of r²SCAN's limiting one, and a form with no vibrations of its own takes the entropy of r²SCAN's lowest. The walk's count of parallel paths can be threefold off. The temperatures stand for a working chip, an accelerated test and the hottest step in making its wiring, at zero pressure. The current's force isn't calculated here. Lengths are in Å, volumes in Å³, charges in e and moments in μB. Bader charges are rough, and are left out where the program found their basins unstable.", "search": {"about": "The potential tried the extra atom's hops, alone and in exchange with a neighbour. The defect could have at most two further misplaced atoms or empty sites, within about 5 Å, and no deeper than 1.6 Å. That width left out its displaced neighbours. A second search, from another seed, went on from the first. It sought no saddle over 7 eV. r²SCAN screened the likely hops by single points, and refined the lowest routes by climbing-image elastic bands.", "on the potential": {"forms": 22, "elastic bands": 1257}, "in r²SCAN": {"single points": 45, "relaxations": 15, "elastic bands": 19}}, "effective formation energy of its lowest form, eV": {"RPBE": -0.7}, "supercell": [[10.3501, -6.1305, 0.0], [10.3501, 6.1305, 0.0], [0.0, 0.0, 24.0]], "top layers of the clean face, in r²SCAN": {"Si": {"mean Bader charge": 0.56}, "Pd": {"mean Bader charge": -0.72}}, "forms, with energies over each method's lowest": [{"form": 1, "energy, eV": {"r²SCAN": 0.0, "PBEsol": 0.01, "RPBE": 0.0}, "in r²SCAN": {"parts": [{"part": "Si adatom", "height over the top": -0.12, "straight beneath": "no atom", "neighbours": {"Pd": "1 at 2.36, 1 at 2.43, 1 at 2.50", "Si": "1 at 2.49, 1 at 2.78"}, "Bader charge": 0.46}], "dumbbell": "Si and Pd share Pd's site, 2.36 Å apart.", "other atoms far off any site, with that distance": [["Si", 1.37], ["Pd", 1.2], ["Si", 1.07]], "structure": {"elements, in order": "Si18Pd24Si25Pd24", "positions": [[11.2126, -0.443, 7.4988], [12.9377, -3.5082, 8.3258], [11.2126, -2.6222, 10.2904], [14.6627, -0.443, 7.4988], [6.0376, 2.6223, 8.3258], [14.6627, -2.6222, 10.2904], [18.1127, -0.443, 7.4988], [9.4876, 2.6223, 8.3258], [7.7626, 3.5083, 10.2904], [0.8625, -0.443, 7.4988], [12.9377, 2.6223, 8.3258], [11.2126, 3.5083, 10.2904], [4.3126, -0.443, 7.4988], [6.0376, -3.5082, 8.3258], [14.6627, 3.5083, 10.2904], [7.7626, -0.443, 7.4988], [9.4876, -3.5082, 8.3258], [7.7626, -2.6222, 10.2904], [12.9377, -1.8938, 6.5], [11.2126, -4.2366, 6.5331], [12.9377, -1.1714, 9.2916], [11.2126, -4.9591, 9.3247], [16.3877, -1.8938, 6.5], [4.3126, 1.8939, 6.5331], [16.3877, -1.1714, 9.2916], [4.3126, 1.1714, 9.3247], [9.4876, 4.2367, 6.5], [7.7626, 1.8939, 6.5331], [9.4876, 4.9591, 9.2916], [7.7626, 1.1714, 9.3247], [12.9377, 4.2367, 6.5], [11.2126, 1.8939, 6.5331], [2.5875, -1.1714, 9.2916], [11.2126, 1.1714, 9.3247], [6.0376, -1.8938, 6.5], [14.6627, 1.8939, 6.5331], [6.0376, -1.1714, 9.2916], [14.6627, 1.1714, 9.3247], [9.4876, -1.8938, 6.5], [7.7626, -4.2366, 6.5331], [9.4876, -1.1714, 9.2916], [18.1127, 1.1714, 9.3247], [2.5962, 0.4159, 11.162], [11.1414, -0.479, 13.1763], [13.0392, -3.7106, 13.9668], [10.0279, -3.1129, 16.2674], [6.0454, 0.4087, 11.1681], [14.7086, -0.4302, 13.0258], [6.0258, 2.6818, 13.9006], [15.5389, -2.9443, 16.3053], [9.4938, 0.4332, 11.1444], [18.1492, -0.4148, 13.1196], [9.4375, 2.5661, 14.0562], [7.5878, 3.4937, 15.8989], [12.9126, 0.3904, 11.1887], [0.8501, -0.4346, 13.2414], [12.9149, 2.6283, 13.9503], [11.212, 3.5446, 15.7635], [16.3852, 0.4417, 11.1382], [4.3396, -0.441, 13.1743], [6.1037, -3.6003, 14.0147], [14.6777, 3.442, 15.7831], [19.8589, 0.4018, 11.1792], [7.7124, -0.423, 13.1055], [9.5034, -3.4483, 13.8393], [7.7399, -2.6415, 15.8905], [14.081, -1.0263, 15.6696], [12.9474, -1.9087, 12.1768], [11.2349, -4.2461, 12.0881], [11.1571, -4.8245, 14.9045], [16.4223, -1.911, 12.0002], [4.3121, 1.8898, 12.0919], [16.3974, -1.0884, 14.7307], [4.4711, 1.2351, 14.9306], [9.52, 4.2126, 12.1218], [7.7933, 1.893, 12.0835], [9.3731, 4.8817, 14.9268], [7.662, 1.2609, 14.8814], [12.9182, 4.2377, 12.0831], [11.2223, 1.8698, 12.1016], [2.6428, -1.1918, 14.8942], [11.2223, 1.2506, 14.8836], [6.0257, -1.938, 12.0969], [14.6308, 1.8871, 12.1043], [6.0744, -1.2528, 14.9168], [14.6103, 1.204, 14.8686], [9.4616, -1.9051, 11.9893], [7.7594, -4.2479, 12.0885], [9.3099, -1.1159, 14.7786], [18.2868, 1.2557, 14.9019], [11.9804, -1.8909, 15.0305]]}}}, {"form": 2, "energy, eV": {"r²SCAN": 0.07, "PBEsol": 0.0, "RPBE": 0.09}, "in r²SCAN": {"parts": [{"part": "Si adatom", "height over the top": 0.33, "straight beneath": "no atom", "neighbours": {"Pd": "1 at 2.34, 1 at 2.41, 1 at 2.43", "Si": "1 at 2.44"}}], "dumbbell": "Si and Si share Si's site, 2.44 Å apart.", "other atoms far off any site, with that distance": [["Si", 1.34]], "its vibrations' entropy over form 1's, in k": -1.1, "its share of these defects at 300 °C": 0.07}}, {"form": 3, "energy, eV": {"r²SCAN": 0.14, "PBEsol": 0.09, "RPBE": 0.09}, "in r²SCAN": {"parts": [{"part": "Si on Pd's site", "site's depth under the top": 0.9}, {"part": "Pd adatom", "height over the top": 0.21, "straight beneath": "no atom", "neighbours": {"Si": "1 at 2.32, 1 at 2.34, 2 at 2.49", "Pd": "2 at 2.98"}}], "the parts' distances from each other, from an antisite's lattice site": [2.02], "other atoms far off any site, with that distance": [["Si", 0.89], ["Si"]], "its vibrations' entropy over form 1's, in k": 0.7, "its share of these defects at 300 °C": 0.05}}, {"form": 4, "energy, eV": {"r²SCAN": 0.2, "PBEsol": 0.26, "RPBE": 0.2}, "in r²SCAN": {"parts": [{"part": "Si vacancy", "site's depth under the top": 0.0}, {"part": "Si adatom", "height over the top": 0.62, "straight beneath": "Si, 8.1 down", "neighbours": {"Si": "1 at 2.32, 1 at 2.54", "Pd": "1 at 2.41, 1 at 2.56"}}, {"part": "Si adatom", "height over the top": 0.77, "straight beneath": "Si, 3.5 down", "neighbours": {"Si": "1 at 2.33", "Pd": "1 at 2.42, 1 at 2.51, 1 at 2.56"}}], "the parts' distances from each other": [2.14, 4.07, 6.03]}}, {"form": 5, "energy, eV": {"r²SCAN": 0.24, "PBEsol": 0.17, "RPBE": 0.15}, "in r²SCAN": {"parts": [{"part": "Si on Pd's site", "site's depth under the top": 0.9}, {"part": "Pd on Si's site", "site's depth under the top": 0.0}, {"part": "Si adatom", "height over the top": 0.56, "straight beneath": "Si, 2.5 down", "neighbours": {"Si": "1 at 2.34, 1 at 2.54", "Pd": "1 at 2.46, 1 at 2.49, 1 at 2.72, 1 at 2.75"}}], "the parts' distances from each other, from an antisite's lattice site": [2.42, 4.13, 1.73], "other atoms far off any site, with that distance": [["Pd", 0.9]], "its vibrations' entropy over form 1's, in k": 1.7, "its share of these defects at 300 °C": 0.04}}, {"form": 6, "energy, eV": {"r²SCAN": 0.33, "PBEsol": 0.17, "RPBE": 0.28}, "in r²SCAN": {"parts": [{"part": "Si adatom", "height over the top": 0.77, "straight beneath": "Si, 3.5 down", "neighbours": {"Si": "1 at 2.34", "Pd": "1 at 2.39, 2 at 2.54"}}]}}, {"form": 7, "energy, eV": {"PBEsol": 0.4}, "in r²SCAN": {"parts": [{"part": "Si adatom", "height over the top": 0.89, "straight beneath": "no atom", "neighbours": {"Si": "2 at 2.48, 1 at 2.97", "Pd": "1 at 2.48, 1 at 2.50"}}], "other atoms far off any site, with that distance": [["Si", 1.97]]}}, {"form": 8, "energy, eV": {"r²SCAN": 0.38, "PBEsol": 0.39}, "in r²SCAN": {"parts": [{"part": "Si adatom", "height over the top": 0.91, "straight beneath": "no atom", "neighbours": {"Pd": "1 at 2.48, 1 at 2.49", "Si": "2 at 2.49, 1 at 3.00"}}], "other atoms far off any site, with that distance": [["Si", 1.83]]}}, {"form": 9, "energy, eV": {"r²SCAN": 0.41, "PBEsol": 0.4, "RPBE": 0.35}, "in r²SCAN": {"parts": [{"part": "Si adatom", "height over the top": 0.83, "straight beneath": "Si, 3.5 down", "neighbours": {"Pd": "1 at 2.37, 1 at 2.50, 1 at 2.66", "Si": "1 at 2.40"}}], "other atoms far off any site, with that distance": [["Si", 1.66]]}}, {"form": 10, "energy, eV": {"r²SCAN": 0.48, "PBEsol": 0.41, "RPBE": 0.44}, "in r²SCAN": {"parts": [{"part": "Si adatom", "height over the top": 0.8, "straight beneath": "Si, 5.4 down", "neighbours": {"Pd": "1 at 2.42, 1 at 2.43, 1 at 2.45"}}], "other atoms far off any site, with that distance": [["Si", 1.72]]}}, {"form": 11, "energy, eV": {"r²SCAN": 0.5, "PBEsol": 0.33, "RPBE": 0.41}, "in r²SCAN": {"parts": [{"part": "Si adatom", "straight beneath": "no atom", "neighbours": {"Si": "2 at 2.47, 1 at 2.93", "Pd": "2 at 2.48"}}]}}], "hops, with energies likewise": [{"hop": 1, "from form": 2, "to form": 1, "moves": ["Si goes 1.29 Å, from Si's site to off the sites", "Pd goes 1.04 Å, from Pd's site to off the sites"], "saddle, eV": {"r²SCAN": 0.19, "PBEsol": 0.13, "RPBE": 0.18}, "r²SCAN Vineyard prefactor from form 1, THz": 2.3}, {"hop": 2, "from form": 5, "to form": 3, "moves": ["Si goes 0.89 Å, from Si's site to off the sites", "Pd goes 0.89 Å", "Si goes 0.87 Å"], "saddle, eV": {"r²SCAN": 0.26, "PBEsol": 0.21, "RPBE": 0.18}, "r²SCAN Vineyard prefactor from form 1, THz": 5.6}, {"hop": 3, "from form": 1, "to form": 5, "moves": ["Si goes 1.43 Å, from off the sites to Pd's site", "Si goes 1.05 Å, from off the sites to Si's site", "Pd goes 1.13 Å"], "saddle, eV": {"RPBE": 0.3}, "r²SCAN Vineyard prefactor from form 1, THz": 28.0}, {"hop": 4, "from form": 2, "to form": 6, "moves": ["Si goes 1.21 Å, from off the sites to Si's site"], "saddle, eV": {"PBEsol": 0.23}, "r²SCAN Vineyard prefactor from form 1, THz": 5.9}, {"hop": 5, "from form": 4, "to form": 6, "moves": ["Si goes 2.12 Å, from off the sites to Si's site"], "saddle, eV": {"r²SCAN": 0.52, "PBEsol": 0.42, "RPBE": 0.47}}, {"hop": 6, "from form": 2, "to form": 11, "moves": ["Si goes 1.64 Å, from off the sites to Si's site", "Si goes 1.39 Å"], "saddle, eV": {"r²SCAN": 0.51, "PBEsol": 0.36, "RPBE": 0.41}, "r²SCAN Vineyard prefactor from form 1, THz": 12.0}, {"hop": 7, "from form": 10, "to form": 8, "moves": ["Si goes 1.12 Å"], "saddle, eV": {"r²SCAN": 0.5, "PBEsol": 0.4, "RPBE": 0.44}, "r²SCAN Vineyard prefactor from form 1, THz": 36.0}, {"hop": 8, "from form": 2, "to form": 9, "moves": ["Si goes 1.56 Å, from Si's site to off the sites", "Si goes 1.33 Å, from off the sites to Si's site"], "saddle, eV": {"r²SCAN": 0.52, "PBEsol": 0.43, "RPBE": 0.44}}, {"hop": 9, "from form": 11, "to form": 7, "moves": ["Si goes 1.96 Å, from Si's site to off the sites"], "saddle, eV": {"PBEsol": 0.52, "RPBE": 0.49}}, {"hop": 10, "from form": 11, "to form": 8, "moves": ["Si goes 1.82 Å, from Si's site to off the sites"], "saddle, eV": {"r²SCAN": 0.61, "PBEsol": 0.52, "RPBE": 0.52}, "r²SCAN Vineyard prefactor from form 1, THz": 38.0}, {"hop": 11, "from form": 9, "to form": 10, "moves": ["Si goes 1.84 Å"], "saddle, eV": {"PBEsol": 0.6}, "r²SCAN Vineyard prefactor from form 1, THz": 13.0}, {"hop": 12, "from form": 10, "to form": 2, "moves": ["Si goes 2.39 Å"], "saddle, eV": {"r²SCAN": 0.73}, "r²SCAN Vineyard prefactor from form 1, THz": 7.3}, {"hop": 13, "from form": 7, "to form": 4, "moves": ["Si goes 2.78 Å"], "saddle, eV": {"r²SCAN": 0.76, "PBEsol": 0.72, "RPBE": 0.71}, "r²SCAN Vineyard prefactor from form 1, THz": 33.0}, {"hop": 14, "from form": 6, "to form": 11, "moves": ["Si goes 2.89 Å"], "saddle, eV": {"r²SCAN": 0.93, "PBEsol": 0.69, "RPBE": 0.82}, "r²SCAN Vineyard prefactor from form 1, THz": 13.0}], "directions": {"along [010]": {"the hops in one period of r²SCAN's route, each in some orientation and sense": [4, 4, 1, 3, 2, 2, 3, 1], "limiting hop": {"r²SCAN": 4, "PBEsol": 3, "RPBE": 4}, "rates": {"r²SCAN unstable mode, i THz": 3.5, "r²SCAN Vineyard prefactor from form 1, in the fixed cell, THz": 5.9, "prefactor in a method with another limiting hop or lowest form, from r²SCAN's vibrations of those, as used, THz": {"PBEsol": 83.0}, "log10 of the passages over one such saddle each way, per second, over the number of defects in the lowest form": {"100 °C": {"r²SCAN": 7.7, "PBEsol": 10.2, "RPBE": 8.5, "spread": 2.5}, "300 °C": {"r²SCAN": 9.5, "PBEsol": 11.5, "RPBE": 10.0, "spread": 2.0}, "400 °C": {"r²SCAN": 10.0, "PBEsol": 11.9, "RPBE": 10.4, "spread": 1.9}}}, "log10 of the defect's own diffusion coefficient at 300 °C, in cm²/s": {"r²SCAN": -6.0, "PBEsol": -5.1, "RPBE": -5.5}, "limiting saddle, in r²SCAN": {"moving atoms": [{"element": "Si", "off the straight line": 0.05, "neighbours": {"Si": "1 at 2.35, 1 at 2.65, 1 at 2.88, 1 at 3.01", "Pd": "1 at 2.41, 1 at 2.60, 1 at 3.06"}, "Bader charge": 0.23}], "structure": {"elements, in order": "Si18Pd24Si25Pd24", "positions": [[11.2126, -0.443, 7.4988], [12.9377, -3.5082, 8.3258], [11.2126, -2.6222, 10.2904], [14.6627, -0.443, 7.4988], [6.0376, 2.6223, 8.3258], [14.6627, -2.6222, 10.2904], [18.1127, -0.443, 7.4988], [9.4876, 2.6223, 8.3258], [7.7626, 3.5083, 10.2904], [0.8625, -0.443, 7.4988], [12.9377, 2.6223, 8.3258], [11.2126, 3.5083, 10.2904], [4.3126, -0.443, 7.4988], [6.0376, -3.5082, 8.3258], [14.6627, 3.5083, 10.2904], [7.7626, -0.443, 7.4988], [9.4876, -3.5082, 8.3258], [7.7626, -2.6222, 10.2904], [12.9377, -1.8938, 6.5], [11.2126, -4.2366, 6.5331], [12.9377, -1.1714, 9.2916], [11.2126, -4.9591, 9.3247], [16.3877, -1.8938, 6.5], [4.3126, 1.8939, 6.5331], [16.3877, -1.1714, 9.2916], [4.3126, 1.1714, 9.3247], [9.4876, 4.2367, 6.5], [7.7626, 1.8939, 6.5331], [9.4876, 4.9591, 9.2916], [7.7626, 1.1714, 9.3247], [12.9377, 4.2367, 6.5], [11.2126, 1.8939, 6.5331], [2.5875, -1.1714, 9.2916], [11.2126, 1.1714, 9.3247], [6.0376, -1.8938, 6.5], [14.6627, 1.8939, 6.5331], [6.0376, -1.1714, 9.2916], [14.6627, 1.1714, 9.3247], [9.4876, -1.8938, 6.5], [7.7626, -4.2366, 6.5331], [9.4876, -1.1714, 9.2916], [18.1127, 1.1714, 9.3247], [2.5841, 0.4145, 11.1733], [11.1942, -0.4374, 13.1427], [13.0318, -3.4748, 14.0527], [11.2084, -2.6072, 15.7519], [6.0307, 0.4206, 11.168], [14.6728, -0.4499, 13.1001], [6.0336, 2.6642, 13.9142], [15.101, -2.8557, 16.1512], [9.4928, 0.4089, 11.1691], [18.1402, -0.4225, 13.0807], [9.407, 2.5973, 14.0038], [7.6163, 3.4296, 15.8968], [12.9377, 0.4141, 11.1607], [0.8404, -0.4613, 13.2076], [12.9342, 2.6209, 13.9784], [11.174, 3.602, 15.7089], [16.3819, 0.4372, 11.1451], [4.3094, -0.4226, 13.1246], [6.034, -3.5142, 13.9568], [14.6792, 3.4942, 15.782], [19.8501, 0.4079, 11.1736], [7.7589, -0.4449, 13.1336], [9.5147, -3.5371, 13.9746], [7.7685, -2.6012, 15.7608], [14.671, -0.5684, 16.4884], [12.9226, -1.9141, 12.0867], [11.2073, -4.2597, 12.0919], [11.2803, -4.8636, 14.8713], [16.3917, -1.904, 12.0267], [4.2976, 1.9045, 12.0924], [16.4825, -1.121, 14.7917], [4.3826, 1.2516, 14.886], [9.5241, 4.1977, 12.0861], [7.78, 1.8885, 12.0792], [9.3246, 4.9147, 14.8927], [7.6817, 1.2224, 14.8753], [12.9125, 4.2165, 12.0777], [11.2281, 1.8687, 12.0874], [2.6342, -1.1737, 14.8753], [11.1768, 1.3019, 14.8649], [6.0373, -1.9188, 12.0628], [14.6516, 1.8919, 12.1036], [6.0291, -1.2005, 14.8666], [14.6647, 1.2069, 14.8919], [9.4843, -1.9254, 12.0775], [7.7612, -4.2458, 12.0818], [9.4878, -1.165, 14.8657], [18.1196, 1.2874, 14.8635], [12.9193, -1.1598, 14.8418]]}}}, "across [010]": {"the hops in one period of r²SCAN's route, each in some orientation and sense": [11, 7, 10, 6, 8], "limiting hop": {"r²SCAN": 11, "PBEsol": 11, "RPBE": 11}, "migration barrier, eV": {"PBEsol": 0.6}, "form 1 isn't on this route, whose barrier from its own lowest form is, in eV": {"r²SCAN": 0.6, "PBEsol": 0.6, "RPBE": 0.5}, "rates": {"r²SCAN unstable mode, i THz": 3.3, "r²SCAN Vineyard prefactor from form 1, in the fixed cell, THz": 13.0, "prefactor in a method with another limiting hop or lowest form, from r²SCAN's vibrations of those, as used, THz": {"PBEsol": 38.0}, "log10 of the passages over one such saddle each way, per second, over the number of defects in the lowest form": {"100 °C": {"r²SCAN": 4.1, "PBEsol": 5.5, "RPBE": 5.1, "spread": 1.4}, "300 °C": {"r²SCAN": 7.2, "PBEsol": 8.3, "RPBE": 7.9, "spread": 1.1}, "400 °C": {"r²SCAN": 8.1, "PBEsol": 9.1, "RPBE": 8.7, "spread": 1.0}}}, "log10 of the defect's own diffusion coefficient at 300 °C, in cm²/s": {"r²SCAN": -7.2, "PBEsol": -6.6, "RPBE": -6.6}, "limiting saddle, in r²SCAN": {"moving atoms": [{"element": "Si", "off the straight line": 0.19, "neighbours": {"Pd": "1 at 2.36, 1 at 2.39, 1 at 2.97", "Si": "1 at 2.85"}, "Bader charge": 0.52}], "structure": {"elements, in order": "Si18Pd24Si25Pd24", "positions": [[11.2126, -0.443, 7.4988], [12.9377, -3.5082, 8.3258], [11.2126, -2.6222, 10.2904], [14.6627, -0.443, 7.4988], [6.0376, 2.6223, 8.3258], [14.6627, -2.6222, 10.2904], [18.1127, -0.443, 7.4988], [9.4876, 2.6223, 8.3258], [7.7626, 3.5083, 10.2904], [0.8625, -0.443, 7.4988], [12.9377, 2.6223, 8.3258], [11.2126, 3.5083, 10.2904], [4.3126, -0.443, 7.4988], [6.0376, -3.5082, 8.3258], [14.6627, 3.5083, 10.2904], [7.7626, -0.443, 7.4988], [9.4876, -3.5082, 8.3258], [7.7626, -2.6222, 10.2904], [12.9377, -1.8938, 6.5], [11.2126, -4.2366, 6.5331], [12.9377, -1.1714, 9.2916], [11.2126, -4.9591, 9.3247], [16.3877, -1.8938, 6.5], [4.3126, 1.8939, 6.5331], [16.3877, -1.1714, 9.2916], [4.3126, 1.1714, 9.3247], [9.4876, 4.2367, 6.5], [7.7626, 1.8939, 6.5331], [9.4876, 4.9591, 9.2916], [7.7626, 1.1714, 9.3247], [12.9377, 4.2367, 6.5], [11.2126, 1.8939, 6.5331], [2.5875, -1.1714, 9.2916], [11.2126, 1.1714, 9.3247], [6.0376, -1.8938, 6.5], [14.6627, 1.8939, 6.5331], [6.0376, -1.1714, 9.2916], [14.6627, 1.1714, 9.3247], [9.4876, -1.8938, 6.5], [7.7626, -4.2366, 6.5331], [9.4876, -1.1714, 9.2916], [18.1127, 1.1714, 9.3247], [2.5811, 0.4469, 11.1452], [11.2121, -0.3972, 13.1606], [12.9549, -3.443, 13.9039], [11.2386, -2.6424, 15.7842], [6.0357, 0.4091, 11.1667], [14.6657, -0.4332, 13.1359], [5.9468, 2.5255, 14.0313], [14.6079, -2.6718, 15.8453], [9.4803, 0.4137, 11.1654], [18.0842, -0.4622, 13.1883], [9.5626, 2.6146, 14.0251], [7.7115, 3.5315, 15.7245], [12.9312, 0.4336, 11.1645], [0.8628, -0.453, 13.0825], [12.9554, 2.6214, 13.808], [11.1673, 3.6413, 16.0304], [16.4019, 0.3944, 11.1713], [4.3347, -0.4506, 13.1378], [5.9551, -3.4784, 13.9905], [13.2376, 2.6448, 16.2758], [19.8129, 0.4155, 11.1566], [7.7957, -0.4505, 13.1684], [9.4907, -3.5589, 14.0068], [7.7736, -2.5804, 15.6927], [2.0093, 0.0166, 16.6612], [12.9277, -1.8954, 12.0414], [11.18, -4.2451, 12.1016], [12.9412, -1.1926, 14.8816], [11.3364, -4.9135, 14.8664], [16.3946, -1.9332, 12.0978], [4.319, 1.884, 12.1064], [16.3101, -1.22, 14.8962], [4.1296, 1.1961, 14.9504], [9.4553, 4.2173, 12.1108], [7.7385, 1.8626, 12.0958], [9.4917, 4.9684, 14.9058], [7.8045, 1.2836, 14.8738], [12.9546, 4.2311, 12.0099], [11.1846, 1.9052, 12.084], [2.5869, -1.2049, 14.7274], [11.3205, 1.2922, 14.9249], [6.065, -1.9237, 12.0546], [14.697, 1.8931, 12.083], [6.1068, -1.1301, 14.7568], [14.6065, 1.2404, 14.8684], [9.4742, -1.9151, 12.083], [7.7607, -4.2622, 12.1013], [9.5504, -1.18, 14.8724], [18.0255, 1.2703, 14.866]]}}}}, "for reference, copper's adatom on (111), calculated alike": {"migration barrier, eV": {"r²SCAN": 0.05, "PBEsol": 0.05, "RPBE": 0.05}, "activation energy, with its formation, eV": {"r²SCAN": 0.94, "PBEsol": 0.99, "RPBE": 0.75}}, "doubts": ["In r²SCAN the Pd vacancy on (100) forms for under 0.15 eV, so in equilibrium this face wouldn't stay as it was cut.", "In r²SCAN the Si vacancy on (100) forms for under 0.15 eV, so in equilibrium this face wouldn't stay as it was cut.", "Some of these results are doubtful; see the notes after them."], "notes_on_the_results": {"doubts": ["The potential's search left paths untried or unsettled that might be lower.", "We chose this cut among ideal ones. ", "In r²SCAN the Si adatom on (100) forms for under 0.15 eV, so in equilibrium this face wouldn't stay as it was cut."]}, "run_times": ["r²SCAN relaxation of the crystal, and its stresses in each functional, in the DFT code (8 atoms): 150 s on 16 vCPUs (AMD EPYC).", "r²SCAN relaxation of the clean face in the DFT code (15 atoms): 38 s on 16 vCPUs (Intel Xeon).", "r²SCAN relaxation, 16 runs (90 to 91 atoms): 9 to 17 s each on one H100.", "r²SCAN single point, with a search for lower electronic states, in the DFT code, 26 runs (90 to 91 atoms): 21 to 36 s each on one H100.", "PBEsol single point, with a search for lower electronic states, in the DFT code, 26 runs (90 to 91 atoms): 14 to 26 s each on one H100.", "RPBE single point, with a search for lower electronic states, in the DFT code, 26 runs (90 to 91 atoms): 14 to 33 s each on one H100.", "r²SCAN vibrations in the DFT code (90 atoms): 37 s on one H100.", "search for forms and paths on a learned potential (91 atoms): 4,045 s on 16 vCPUs (AMD EPYC).", "r²SCAN single points on proposed structures in the DFT code, 8 runs (91 atoms): 11 to 26 s each on one H100.", "r²SCAN climbing-image elastic band in the DFT code, 19 runs (91 atoms): 18 to 36 s each on one H100.", "r²SCAN vibrations, for some of the atoms, in the DFT code, 20 runs (91 atoms): 67 to 94 s each on one H100.", "search for forms and paths on a learned potential (91 atoms): 4,021 s on 32 vCPUs (AMD EPYC)."]}